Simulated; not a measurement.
{"formula": "Ta2Pd3Pt4", "space_group": "C2/m", "property": "relaxed structure and formation energy", "method": {"name": "r²SCAN", "program": "dft", "known_error": "On alloys and other crystals with few anions or none in our tests, it missed measured formation enthalpies by 0.05 eV per atom and volumes by 1.5% on average. Its competing phases and elements may have used any of our builds. Put on one zero, their energies agreed within 0.13 meV per atom in nine of ten, but about one magnetic run in fifty ended in another state."}, "notes": ["A learned potential took the relaxation's first steps, and DFT finished it. No distortion of lower symmetry was looked for, except any that an order of spins or orbitals brings, so the crystal may be unstable against one.", "The values with spin–orbit coupling rest on a further run, with no atom moved. All the others leave it out.", "The hull is built from a list of measured and predicted phases of these elements, in the same method. Most of those were relaxed by a learned potential and then loosely by DFT, which in a few left the potential's cell as it was.", "In our tests the cohesive energies of 22 transition metals missed by 0.4 eV per atom on average, and a compound carries its elements' errors in proportion.", "The states at the Fermi level are averaged over about 0.1 eV.", "A label such as Pd1 counts that element's sites, in the structure's order.", "The formation energy is relative to bcc Ta, fcc Pd (ferromagnetic in r²SCAN, unlike the real metal; the moments lower that metal by about 10 meV per Pd atom) and fcc Pt.", "Our list of phases has no other structure of this formula, so none was compared."], "values": {"formation_energy_eV_per_atom": -0.625, "energy_above_hull_meV_per_atom": 34, "cohesive_energy_eV_per_atom": 6.28, "band_gap_eV": 0.0, "states_at_fermi_level_per_eV_per_atom": 0.5, "unenhanced_sommerfeld_coefficient_mJ_per_K2_per_mol_of_atoms": 1.18, "density_g_per_cm3": 17.53, "volume_Å3_per_atom": 15.39, "magnetic_order": "none", "formation_energy_with_spin_orbit_eV_per_atom": -0.616, "band_gap_with_spin_orbit_eV": 0.0, "states_at_fermi_level_with_spin_orbit_per_eV_per_atom": 0.53, "dimensions_of_bonding": 3, "is_polar": false, "nearest_neighbours_Å": {"Pd–Pt": 2.73, "Ta–Pd": 2.75, "Pt–Pt": 2.77}, "neighbours": {"Ta": "5 Pd (1 at 2.75, 2 at 2.76 and 2 at 2.82 Å) and 7 Pt (2 at 2.75, 4 at 2.80 and 1 at 2.83 Å) [cuboctahedron]", "Pd1": "8 Pt (2 at 2.73, 4 at 2.78 and 2 at 2.80 Å) and 4 Ta at 2.82 Å [cuboctahedron]", "Pd2": "3 Ta (1 at 2.75 and 2 at 2.76 Å), 3 Pd (2 at 2.77 and 1 at 2.84 Å) and 6 Pt at 2.78 to 2.83 Å [cuboctahedron]", "Pt1": "6 Pd at 2.73 to 2.83 Å, 3 Ta (2 at 2.75 and 1 at 2.80 Å) and 3 Pt (2 at 2.78 and 1 at 2.89 Å) [cuboctahedron]", "Pt2": "4 Pt (2 at 2.77 and 2 at 2.78 Å), 4 Pd (2 at 2.78, 1 at 2.80 and 1 at 2.81 Å) and 4 Ta (3 at 2.80 and 1 at 2.83 Å) [cuboctahedron]"}, "shortest_distances_of_other_pairs_Å": {"Ta–Ta": 3.94}, "lowest_mixture_of_other_formulas": [{"formula": "TaPdPt2", "space_group": "P2_1/m", "share_of_atoms": 0.718, "formation_energy_eV_per_atom": -0.73, "structure_is_from": "our own calculations"}, {"formula": "Ta2Pd5Pt5", "space_group": "C2/m", "share_of_atoms": 0.205, "formation_energy_eV_per_atom": -0.537, "structure_is_from": "Alexandria"}, {"formula": "TaPd8", "space_group": "I4/mmm", "share_of_atoms": 0.077, "formation_energy_eV_per_atom": -0.328, "structure_is_from": "OQMD"}], "energy_above_that_mixture_meV_per_atom": 34}, "structure": {"cell": {"a": 8.856, "b": 3.936, "c": 8.359, "beta": 108.11}, "sites": [["Ta", "4i", 0.3308, 0, 0.7726], ["Pd", "2a", 0, 0, 0], ["Pd", "4i", 0.3313, 0, 0.4441], ["Pt", "4i", 0.0013, 0, 0.3276], ["Pt", "4i", 0.3326, 0, 0.1086]], "relaxed_in": "r²SCAN", "before_relaxation": {"source": "a calculated one from the Alexandria database", "space_group": "C2/m", "cell": {"a": 8.924, "b": 3.97, "c": 8.424, "beta": 108.22}, "sites": [["Ta", "4i", 0.3306, 0, 0.7731], ["Pd", "2a", 0, 0, 0], ["Pd", "4i", 0.3316, 0, 0.4443], ["Pt", "4i", 0.0014, 0, 0.3276], ["Pt", "4i", 0.3329, 0, 0.1089]]}}, "notes_on_the_results": {"notes": ["No lower state came from starting with parallel or opposed spins."]}, "run_times": {"relaxation_and_ground_state": ["The learned potential PET-MAD, first guess at the structure, which DFT may not use (9 atoms): 15 s on 4 vCPUs (AMD EPYC).", "r²SCAN single point, 5 runs (9 atoms): from 13 s (72 k-points, spin-polarised) to 18 s (288 k-points, light settings) on 4 vCPUs, summing to 76 s.", "r²SCAN single point, 9 runs: from 8 s (9 atoms, 240 k-points, spin-polarised, light settings) to 32 s (18 atoms, 144 k-points, spin-polarised, light settings) on 16 vCPUs (AMD EPYC), summing to 2.4 min.", "r²SCAN relaxation (9 atoms, 288 k-points, 5 steps): 10 s on 16 vCPUs (AMD EPYC).", "r²SCAN single point with band energies (9 atoms, 320 k-points, bands at 451 k-points): 28 s on 16 vCPUs (AMD EPYC).", "r²SCAN single point with density of states (9 atoms, 144 k-points, 1,152-point k-mesh for the density of states): 17 s on 16 vCPUs (AMD EPYC).", "r²SCAN+SOC single point with density of states (9 atoms, 144 k-points, 1,152-point k-mesh for the density of states): 35 s on 16 vCPUs (AMD EPYC).", "Together these used 68 vCPU-minutes."]}}